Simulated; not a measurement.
{"formula": "Zr2Ni3CuAl2", "space_group": "P3m1", "property": "optical response and colour of a metal", "method": {"name": "r²SCAN", "program": "dft", "known_error": "In our tests on 21 metals, its reflectance near 633 nm missed the measured one by 4 percentage points in the median, but by 19 to 28 in copper, TiN and AuAl₂, and in an earlier test by 38 in VN."}, "notes": ["The spectrum is that of independent particles, without local fields or spin–orbit coupling. The free electrons' damping isn't calculated, but taken as 0.1 eV. The transitions between bands are smeared by 0.1 eV, and their lifetimes, which would smooth peaks and dips, are left out.", "A reflectance is a flat surface's at normal incidence, and the colour is that of its mirror reflection in daylight. They and ε are means over polarisations. The film is free-standing and has that mean ε, and the sunlight is AM1.5G. The sphere is far smaller than the wavelength, and a value for a range is a mean over photon energy.", "The lowest plasmon is taken as the first energy at which ε₁ rises through zero with an ε₂ under 2, or under 5 if that zero is sharp. The strongest peak of energy loss can lie far higher. Over 8 eV ε₁ often grazes zero, so the plasmon can be many eV wide, and another zero could have counted. Its energy hasn't been tested against measurement."], "values": {"unscreened_plasma_energy_of_free_electrons_eV": 3.42, "least_unscreened_plasma_energy_over_polarisations_eV": 2.16, "polarisation_of_plasmon_and_onset": "across c", "lowest_plasmon_eV": 15.22, "interband_onset_eV": null, "reflectance_percent": {"450 nm": 50, "550 nm": 47, "633 nm": 44, "650 nm": 44}, "permittivity_at_633_nm": {"ε1": 11, "ε2": 16}, "interband_ε2": {"0.5 eV": 39, "0.75 eV": 42, "1 eV": 24, "1.25 eV": 15, "1.5 eV": 13, "2 eV": 16, "3 eV": 16, "5 eV": 9.3}, "colour_CIELAB": {"L*": 75, "a*": -2, "b*": -3, "C*": 3}, "sunlight_absorbed_by_an_opaque_piece_percent": 49, "daylight_through_a_10_nm_film_percent": 23, "width_of_hyperbolic_range_eV": 0.0, "absorption_of_a_small_sphere_in_water_um2_per_um3": {"400 to 700 nm": 11, "700 to 1350 nm": 7.3}, "mean_interband_ε2_from_800_to_2500_nm": 26}, "structure": {"cell": {"a": 4.11, "c": 8.026}, "sites": [["Zr", "1a", 0, 0, 0], ["Zr", "1b", "1/3", "2/3", 0.4875], ["Ni", "1a", 0, 0, 0.326], ["Ni", "1a", 0, 0, 0.6638], ["Ni", "1b", "1/3", "2/3", 0.156], ["Cu", "1b", "1/3", "2/3", 0.8265], ["Al", "1c", "2/3", "1/3", 0.244], ["Al", "1c", "2/3", "1/3", 0.7288]], "relaxed_in": "r²SCAN", "starting_structure": "a calculated one from the Open Quantum Materials Database"}, "ground_state": {"method": "r²SCAN", "program": "dft", "energy_above_hull_meV_per_atom": 0, "magnetic_order": "none"}, "notes_on_the_results": {"notes": ["The free electrons' plasma energy is 3.42 eV (3.9 across c and 2.2 along c). The plasmon is given for light polarised across c, where the crystal conducts best. That polarisation's ε₁ first rises through zero at 1.43 eV, but with an ε₂ of 11 that is too damped to count as a plasmon. The lowest zero that is sharp, or has little loss, is the plasmon at 15.22 eV.", "Up to 8 eV, the mean ε₂ of the transitions between bands has a local peak of 22 at 2.6 eV. For light polarised across c, the ε₂ of the transitions between bands is already over 1 at 0.3 eV, the lowest energy that is looked at, so no onset is given. A clear window, in which it stays under 1 just above the plasmon, is looked for only where the plasmon lies under 5 eV.", "At 633 nm, depending on the polarisation, it reflects 44% across c and 46% along c, a contrast of 2 points.", "Between 0.5 and 5 eV, a small sphere of it in water absorbs with its most prominent peak at 1.44 eV, where its cross-section for each volume is 10 μm² per μm³ and ε is 0.27 + 10i for the polarisation that absorbs most. By 5 eV that cross-section has risen further, to 54. The sphere's plasmon needs ε₁ near −3.5 and a small ε₂.", "From 0.43 eV to 1.43 eV, ε₁ is negative for one polarisation and positive for another, and that is the widest of several such stretches. But to count as hyperbolic it has to be larger in size than ε₂ in both, and no such range is 0.05 eV wide. Within that stretch it comes nearest at 1.24 eV, where ε is −6.5 + 13i across c and 10 + 22i along c."]}, "run_times": {"this_property": ["r²SCAN single point with independent-particle optics (8 atoms, 576 k-points, 114 bands, k·p interpolation between the k-points): 90 s on 4 vCPUs (AMD EPYC)."]}}